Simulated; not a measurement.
{"formula": "Cu4ZnIn", "space_group": "F-43m", "property": "plasma frequency and Fermi velocity", "method": {"name": "r²SCAN", "program": "The DFT code and BoltzTraP2 26.3.1", "known_error": "In our tests on 28 metals, its plasma frequencies missed the measured ones by 13% in the median and were mostly too high, most of all in the magnets Fe and FeSn, at 1.7 and 2.6 times the measured."}, "notes": ["BoltzTraP2 interpolated the bands from 560 irreducible k-points. The sums over the Fermi surface are at 300 K, without spin–orbit coupling. The plasma frequency is Drude's, unscreened. All electrons are taken to have one mean free path λ, which isn't calculated. Correlations that make electrons heavier are left out."], "structure": {"cell": {"a": 6.894}, "sites": [["Cu", "16e", 0.6254, 0.6254, 0.6254], ["Zn", "4a", 0, 0, 0], ["In", "4c", 0.25, 0.25, 0.25]], "relaxed_in": "r²SCAN", "starting_structure": "a calculated one from the Alexandria database"}, "values": {"plasma_frequency_eV": 7.75, "rms_fermi_velocity_1e5_m_per_s": 8.77, "resistivity_times_mean_free_path_1e-16_ohm_m2": 7.84}, "ground_state": {"method": "r²SCAN", "program": "dft", "energy_above_hull_meV_per_atom": 72, "magnetic_order": "none"}, "notes_on_the_results": {"notes": ["On their own k-mesh, these sums have 0.41 states per eV and atom at the Fermi level."]}, "run_times": {"this_property": ["r²SCAN single point with band energies, 6 runs (6 atoms, 8×8×8 k-mesh): from 11 s (bands at 45 k-points) to 33 s (bands at 320 k-points) on 4 vCPUs (AMD EPYC), summing to 2.3 min.", "r²SCAN single point with band energies (6 atoms, 8×8×8 k-mesh, bands at 560 k-points): 11 s on 16 vCPUs (AMD EPYC).", "BoltzTraP2, band interpolation and Boltzmann transport, 4 runs (6 atoms, 4 bands): from 12 s (45 irreducible k-points) to 15 s (560 irreducible k-points) on 4 vCPUs (AMD EPYC), summing to 53 s.", "Together these used 16 vCPU-minutes."]}}